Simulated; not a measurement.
{"formula": "Li2GeO3", "space_group": "Cmc2_1", "property": "the optical frequencies, with the atoms that move in each", "method": {"name": "lattice dynamics at Γ, starting from the crystal as relaxed in MS2", "program": "VASP 6.6.1", "run_in": "MS2", "as_run": ["VASP calculated the vibrations at Γ from displacements in MS2, for the relaxed crystal."], "in_general": "The harmonic frequencies at the zone centre of the primitive cell are calculated in the ground state's own method and magnetic order, for a metal or an insulator. They leave out the longitudinal shift, anharmonicity and the rest of the zone, so they can't show that a crystal is stable. Against 15 or more crystals' measurements, r²SCAN's and HSE06's highest frequency was typically 2 or 3% off, more if soft. Our DFT code gives the force constants, or VASP the forces on displaced atoms, from which our own scripts take them. The scripts impose the crystal's symmetry and the acoustic sum rule, and find the modes."}, "notes": ["VASP calculated the vibrations at Γ from displacements in MS2, for the relaxed crystal."], "values": {"lowest_optical_vibration_at_Γ_in_cm⁻¹": 152, "highest_vibration_at_Γ_without_the_longitudinal_shift_in_cm⁻¹": 837}, "structure": {"cell": {"a": 9.593, "b": 5.446, "c": 4.847}, "sites": [["Li", "8b", 0.1755, 0.1572, 0], ["Ge", "4a", 0, 0.3218, 0.491], ["O", "4a", 0, 0.364, 0.8631], ["O", "8b", 0.1542, 0.1814, 0.3966]], "relaxed_in": "MS2", "starting_structure": "a measured one from the Crystallography Open Database"}, "notes_on_the_results": {"notes": ["Optical vibrations at Γ in cm⁻¹, each with the element that has the largest share of its kinetic energy: 152 (61% Ge), 170 (52% Ge), 243 (86% O), 252 (71% Ge), 255 (86% O), 262 (41% O), 279 (55% O), 287 (63% O), 299 (77% O), 316 (63% O), 345 (70% Li), 364 (83% Li), 371 (64% Li), 375 (50% Li), 389 (62% O), 397 (67% O), 400 (76% O), 447 (74% Li), 464 (77% Li), 466 (83% Li), 495 (79% Li), 501 (73% Li), 502 (92% Li), 502 (91% Li), 505 (81% Li), 509 (73% O), 573 (79% O), 704 (92% O), 743 (88% O), 814 (96% O), 831 (91% O), 837 (79% O), 837 (78% O). In a polar crystal these are the transverse frequencies.", "Each element's frequency in cm⁻¹, if one of its atoms moved in every primitive cell, all in step, with the other atoms held, as a root mean square over sites and directions: Li 425, Ge 373 and O 524. The root mean square of all the frequencies at Γ, with the three acoustic ones as zero, is 469 cm⁻¹."]}, "run_times": {"this_calculation": ["VASP, MS2 forces in one displaced cell for Γ phonons, 20 runs (12 atoms, 96 k-points): 65 s to 2.5 min each on 16 vCPUs, summing to 37 min."]}}